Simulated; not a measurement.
{"formula": "Sc3SnO", "space_group": "P4/mbm", "property": "phonon spectrum", "method": {"name": "harmonic phonons by finite displacements in r²SCAN", "program": "The DFT code for the forces and phonopy 4.13 for the interpolation, with our own scripts for the force constants and sums", "known_error": "In our tests on crystals that r²SCAN makes metals without moments, the entropy at 298 K was typically 2% from the measured one and at worst 13% too low (13 crystals), the highest optical frequency at Γ, without any longitudinal shift, typically 4% and at worst 14% (14), and the zone's boundary wasn't tested."}, "notes": ["The force constants are from frozen waves at 6 distinct wavevectors, on a superlattice that is at least 9 Å across.", "The electrons are smeared by 0.15 eV, which weakens any anomaly that comes from the Fermi surface.", "On a superlattice under 10 Å across the displacements may be off by 5% or more, since it has few of the long waves on which they rest.", "The sums over the modes are given whether or not the crystal survives to each temperature, and leave out anharmonicity, thermal expansion and the electrons' part.", "The k-points can move a metal's low modes far: in our tests a denser mesh raised one by half in one metal, and made a large imaginary one real in another.", "An instability that the Fermi surface causes between the calculated wavevectors could be missed, as could a weak one to a uniform strain.", "The Debye temperature is that of a Debye spectrum with the same mean frequency, and can lie far from the usual one, which rests on the sound waves.", "The dispersion's lines are in the reciprocal axes of the conventional cell, and run from Γ up to the wave that doubles the primitive cell. A point with * is interpolated, which is least sure for the lowest branches, and can make a real mode imaginary. On a superlattice under 10 Å across, a low mode with * can be off by half or more, as one was in our test of HfVGe.", "The values leave out spin–orbit coupling."], "structure": {"cell": {"a": 6.143, "c": 4.681}, "sites": [["Sc", "2a", 0, 0, 0], ["Sc", "4h", 0.2037, 0.7037, 0.5], ["Sn", "2d", 0, 0.5, 0], ["O", "2b", 0, 0, 0.5]], "relaxed_in": "r²SCAN", "starting_structure": "a calculated one from the Alexandria database"}, "values": {"has_imaginary_modes": false, "highest_frequency_cm-1": 407, "optical_frequencies_at_gamma_cm-1": [63, 63, 97, 153, 155, 155, 166, 180, 180, 182, 190, 211, 211, 212, 212, 255, 256, 264, 264, 277, 308, 318, 349, 376, 376, 406, 406], "frequencies_at_zone_boundary_cm-1": {"Z": [39, 39, 70, 113, 113, 124, 128, 128, 147, 147, 183, 192, 194, 194, 195, 196, 200, 207, 255, 257, 257, 262, 262, 269, 313, 321, 380, 380, 404, 404], "X": [69, 69, 78, 78, 118, 118, 153, 153, 156, 156, 171, 171, 190, 190, 226, 226, 229, 229, 230, 230, 260, 260, 275, 275, 332, 332, 386, 386, 403, 403], "R": [74, 74, 92, 92, 109, 109, 141, 141, 163, 163, 173, 173, 178, 178, 211, 211, 225, 225, 234, 234, 246, 246, 289, 289, 298, 298, 387, 387, 406, 406], "M": [93, 93, 106, 106, 140, 140, 146, 146, 152, 152, 155, 155, 202, 202, 208, 208, 216, 216, 237, 237, 248, 248, 268, 268, 329, 329, 388, 388, 405, 405], "A": [102, 102, 109, 109, 111, 111, 114, 114, 157, 157, 184, 184, 198, 198, 204, 204, 225, 225, 232, 232, 235, 235, 290, 290, 295, 295, 391, 391, 402, 402]}, "dispersion_cm-1": {"(ζ, 0, 0)": {"ζ = 0": [0, 0, 0, 63, 63, 97, 153, 155, 155, 166, 180, 180, 182, 190, 211, 211, 212, 212, 255, 256, 264, 264, 277, 308, 318, 349, 376, 376, 406, 406], "ζ = 1/4*": [42, 44, 67, 83, 86, 96, 148, 158, 162, 165, 173, 180, 184, 194, 203, 211, 217, 227, 250, 252, 256, 267, 273, 294, 322, 344, 382, 382, 403, 405], "ζ = 1/2": [69, 69, 78, 78, 118, 118, 153, 153, 156, 156, 171, 171, 190, 190, 226, 226, 229, 229, 230, 230, 260, 260, 275, 275, 332, 332, 386, 386, 403, 403]}, "(ζ, ζ, 0)": {"ζ = 0": [0, 0, 0, 63, 63, 97, 153, 155, 155, 166, 180, 180, 182, 190, 211, 211, 212, 212, 255, 256, 264, 264, 277, 308, 318, 349, 376, 376, 406, 406], "ζ = 1/4*": [58, 74, 80, 92, 96, 106, 156, 158, 158, 161, 172, 178, 185, 192, 203, 205, 220, 236, 245, 247, 248, 266, 268, 284, 324, 340, 384, 390, 397, 406], "ζ = 1/2": [93, 93, 106, 106, 140, 140, 146, 146, 152, 152, 155, 155, 202, 202, 208, 208, 216, 216, 237, 237, 248, 248, 268, 268, 329, 329, 388, 388, 405, 405]}, "(0, 0, ζ)": {"ζ = 0": [0, 0, 0, 63, 63, 97, 153, 155, 155, 166, 180, 180, 182, 190, 211, 211, 212, 212, 255, 256, 264, 264, 277, 308, 318, 349, 376, 376, 406, 406], "ζ = 1/4*": [38, 38, 62, 77, 77, 106, 144, 152, 152, 156, 156, 180, 188, 199, 199, 199, 227, 241, 241, 254, 257, 263, 263, 293, 318, 332, 378, 378, 405, 405], "ζ = 1/2": [39, 39, 70, 113, 113, 124, 128, 128, 147, 147, 183, 192, 194, 194, 195, 196, 200, 207, 255, 257, 257, 262, 262, 269, 313, 321, 380, 380, 404, 404]}}, "density_of_states": {"bin_width_cm-1": 25, "percent_of_modes": [0, 1, 5, 7, 7, 5, 12, 11, 9, 13, 7, 5, 4, 2, 0, 7, 6]}, "mean_frequency_cm-1": 216, "mean_frequency_by_element_cm-1": {"Sc": 205, "Sn": 121, "O": 346}, "debye_temperature_of_the_mean_frequency_K": 415, "widest_gap_cm-1": 27, "branch_groups": [{"branches": 26, "range_cm-1": [0, 349], "kinetic_energy_percent": {"Sc": 67, "Sn": 23}}, {"branches": 4, "range_cm-1": [376, 407], "kinetic_energy_percent": {"O": 87, "Sc": 13}}], "zero_point_energy_meV_per_atom": 40.2, "vibrational_free_energy_meV_per_atom": {"50 K": 40, "100 K": 37, "200 K": 23, "298 K": -2, "600 K": -118, "1000 K": -331}, "vibrational_entropy_J_per_K_mol_atoms": {"50 K": 2.2, "100 K": 8.0, "200 K": 19.6, "298 K": 28.1, "600 K": 44.6, "1000 K": 57.2}, "isochoric_heat_capacity_J_per_K_mol_atoms": {"50 K": 4.8, "100 K": 12.7, "200 K": 20.1, "298 K": 22.5, "600 K": 24.3, "1000 K": 24.7}, "isochoric_specific_heat_at_298_K_J_per_g_K": 0.417, "mean_on_site_force_constant_N_per_m": {"Sc": 123, "Sn": 123, "O": 117}, "rms_displacement_along_one_axis_at_298_K_Å": {"Sc": 0.084, "Sn": 0.088, "O": 0.083}, "rms_displacement_along_one_axis_at_0_K_Å": {"Sc": 0.046, "Sn": 0.038, "O": 0.058}, "rms_displacement_by_axis_at_298_K_Å": {"Sc": {"c": 0.085, "perpendicular to c": 0.084}, "Sn": {"c": 0.087, "perpendicular to c": 0.088}, "O": {"c": 0.093, "perpendicular to c": 0.078}}}, "ground_state": {"method": "r²SCAN", "program": "dft", "energy_above_hull_meV_per_atom": 61, "magnetic_order": "none"}, "notes_on_the_results": {"notes": ["The zone's boundary is listed only where a wave doubles the cell. The softest mode there has 71% of its kinetic energy on Sn and 29% on Sc, and moves the atoms mostly perpendicular to c. Sn moves furthest."]}, "run_times": {"this_property": ["r²SCAN single point (10 atoms, 384 k-points): 26 s on 4 vCPUs (Intel Xeon).", "r²SCAN single point, 26 runs: from 11 s (10 atoms, 384 k-points) to 83 s (20 atoms, 192 k-points) on 16 vCPUs, summing to 20 min.", "phonopy, phonon spectrum and thermal properties from given force constants (10 atoms): 3 s on 4 vCPUs (AMD EPYC).", "phonopy, phonon density of states from given force constants (10 atoms): 2 s on 4 vCPUs (AMD EPYC).", "phonopy, phonon dispersion from given force constants (10 atoms): 2 s on 4 vCPUs (AMD EPYC).", "Together these used 5.3 vCPU-hours."]}}